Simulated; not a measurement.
{"formula": "RbAgTeCl6", "space_group": "P312", "property": "Bader charges", "method": {"name": "r²SCAN+rVV10, with Bader's analysis of the density", "program": "our DFT code", "known_error": "In our tests on over 100 crystals, our DFT code's and VASP's mean charges of an element differed by 0.01 e in the median, and by about 0.3 e at most, in perchlorates, where our DFT code's match a calculation with all the electrons."}, "notes": ["A Bader charge is not an oxidation state: in a salt it's usually smaller, and in an alloy it also counts how the atoms share the space.", "Our own script averages the atoms' charges, and gives any maximum of the density on a bond between two like atoms of a non-metal or metalloid to those atoms.", "The values leave out spin–orbit coupling.", "The remaining notes are on the crystal's structure and ground state.", "r²SCAN+rVV10 puts Cu's and Ag's filled d levels too high, so such a compound's gap is typically 1 to 2 eV too narrow, and can close.", "With spin–orbit coupling a gap in r²SCAN+rVV10 is usually too narrow, so it needn't be nearer the real one than the gap without."], "structure": {"cell": {"a": 6.955, "c": 6.806}, "sites": [["Rb", "1a", 0, 0, 0], ["Ag", "1d", "1/3", "2/3", 0.5], ["Te", "1f", "2/3", "1/3", 0.5], ["Cl", "6l", 0.3825, 0.0191, 0.7176]], "relaxed_in": "r²SCAN+rVV10", "starting_structure": "a calculated one from the Alexandria database"}, "values": {"mean_charges_e": {"Rb": 0.88, "Ag": 0.64, "Te": 1.85, "Cl": -0.56}, "mean_basin_volumes_Å3": {"Rb": 29.0, "Ag": 19.7, "Te": 17.3, "Cl": 33.9}}, "ground_state": {"method": "r²SCAN+rVV10", "program": "our DFT code", "energy_above_hull_meV_per_atom": 55, "magnetic_order": "none"}, "notes_on_the_results": {"notes": ["The basins leave out 5% of the cell, where the density is under 0.001 electrons per bohr³."]}, "run_times": {"this_property": ["Our DFT code, r²SCAN+rVV10 single point with Bader charges (9 atoms, 150 k-points): 34 s on 4 vCPUs (Intel Xeon)."]}}